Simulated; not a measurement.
{"formula": "Mo2CrFe3", "space_group": "R-3m", "property": "plasma frequency and Fermi velocity", "method": {"name": "r²SCAN", "program": "The DFT code and BoltzTraP2 26.3.1", "known_error": "In our tests on 28 metals, its plasma frequencies missed the measured ones by 13% in the median and were mostly too high, most of all in the magnets Fe and FeSn, at 1.7 and 2.6 times the measured."}, "notes": ["BoltzTraP2 interpolated the bands from 1030 irreducible k-points. The sums over the Fermi surface are at 300 K, without spin–orbit coupling. The plasma frequency is Drude's, unscreened. All electrons are taken to have one mean free path λ, which isn't calculated. Correlations that make electrons heavier are left out.", "These are the figures of the magnetic order that is given, and can change much with that order.", "The remaining notes are on the crystal's structure and ground state.", "r²SCAN puts the magnetic metals Cr, Fe and Co too low in energy beside many of their compounds, so one that has been made can seem unstable, most of all where that element is among its competing phases.", "r²SCAN can give a metal moments that are too large, or that the real one lacks, and can choose the wrong order."], "caution": "The crystal's structure or ground state is in some doubt; see the notes after the results.", "values": {"plasma_frequency_eV": 2.08, "rms_fermi_velocity_1e5_m_per_s": 1.28, "resistivity_times_mean_free_path_1e-16_ohm_m2": 16.2, "lowest_plasma_frequency_eV": 1.76, "highest_plasma_frequency_eV": 2.22, "resistivity_times_mean_free_path_along_best_axis_1e-16_ohm_m2": 14.5, "resistivity_times_mean_free_path_along_worst_axis_1e-16_ohm_m2": 21.2}, "structure": {"cell": {"a": 4.766, "c": 11.776}, "sites": [["Mo", "6c", 0, 0, 0.3741], ["Cr", "3a", 0, 0, 0], ["Fe", "9d", 0.5, 0, 0.5]], "relaxed_in": "r²SCAN", "starting_structure": "a calculated one from the Alexandria database"}, "ground_state": {"method": "r²SCAN", "program": "dft", "energy_above_hull_meV_per_atom": 199, "magnetic_order": "antiferromagnetic", "kind_of_order_is_decided_in_this_method": false}, "notes_on_the_results": {"notes": ["The plasma frequency is 2.22 eV in the ab plane and 1.76 along c, with a root mean square of 2.08. On their own k-mesh, these sums have 1.29 states per eV and atom at the Fermi level.", "The resistivity times λ is 14.5 × 10⁻¹⁶ Ω m² in the ab plane and 21.2 along c, with a harmonic mean of 16.2.", "The remaining notes are on the crystal's structure and ground state.", "The magnetic order is undecided, since the lowest states are too close to rank with confidence.", "In its magnetic order, a distortion shifts atoms by up to 0.08 Å, which is averaged out in the structure that is given."]}, "run_times": {"this_property": ["r²SCAN single point with band energies, 9 runs (12 atoms, 784 k-points, spin-polarised): from 22 s (bands at 58 k-points) to 67 s (bands at 320 k-points) on 16 vCPUs (AMD EPYC), summing to 7.5 min.", "BoltzTraP2, band interpolation and Boltzmann transport, 4 runs (12 atoms, 20 bands): from 5 s (58 irreducible k-points) to 13 s (1,030 irreducible k-points) on 4 vCPUs (AMD EPYC), summing to 32 s.", "Together these used 2.0 vCPU-hours."]}}